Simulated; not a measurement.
{"material": "amorphous Nb₀.₆Ta₀.₄O₂.₅ on 4H-SiC", "family": "amorphous insulators on GaN and silicon carbide", "design": {"channel": "4H-SiC", "host": "Nb", "guest": "Ta", "share": 0.4, "nitrogen": 0}, "what": "one periodic stack of amorphous Nb₀.₆Ta₀.₄O₂.₅ and 4H-SiC(0001), with two interfaces", "formula": "Nb17Ta11C120H24O82Si120", "method": "Quenched from the melt with the learned potential PET-MAD, and partly relaxed in r²SCAN with the channel's inner planes held. The barriers use this stack's line-up, HSE06 edges for the channel, and dielectric-dependent PBE0 edges for the vibrating glass. The channel is two mirrored halves, whose backs are capped with hydrogen and face each other across a gap.", "check_against_measurements": {"summary": "Barriers for holes were compared with 18 photoemission values from three groups, mostly of simple oxides on GaN. A change of insulator within one group's values was 0.63 eV off, against 1.03 eV for predicting no change, but among the metal oxides alone it was hardly better than predicting no change. Barriers for electrons failed the same check (1.6 eV off, no better than no change), and oxynitrides, the interface's own dipole and the other properties are unchecked.", "properties": {"barrier for holes": {"bar": "missed, with an error in a change of 0.63 eV, where 0.5 was allowed and predicting no change gives 1.03", "least_change_taken_as_resolved": "0.65 eV"}}, "failed": {"barrier for electrons": "an error in a change of 1.63 eV, against a bar of 0.50 and 1.60 for predicting no change"}}, "known_limit": "Against 12 measured cases on GaN and SiC, ten of this method's conduction edges were within about 0.8 eV, as often high as low. MgO's was about 3 eV too low, and that of an oxide of Al and Ti 1.5 eV too high. So a change in the barrier for electrons between insulators was no better than predicting none.", "caveats": ["By our own rule, a cell is partly crystallised if its cations' strongest Bragg peak is over half a perfect crystal's. Glassy ones have 0.15 to 0.4 of it, and some lie between.", "The hybrid's gaps of these glasses can miss those of real films by about 2 eV either way. Silica's is 9.9 eV against a measured 8.9 (Afanas'ev and Stesmans, 2000), and MgO's barriers on GaN are 2.3 eV for holes and 0.1 for electrons, against a measured 1.2 and 2.8 (Supardan and colleagues, 2019)."], "quench_ps": 13.8, "partly_crystallised": false, "strongest_bragg_peak_of_the_cations": 0.359, "barriers_ev": {"electrons": -0.461, "holes": 2.38}, "r2scan_gap_at_one_k_point_ev": 1.54, "largest_force_left_ev_angstrom": 0.337, "structure_from_learned_potential": {"lattice_angstrom": [[9.228, 5.328, 0.0], [-9.228, 5.328, 0.0], [0.0, 0.0, 49.962]], "sites_fractional": [["Si", 0.9958, 0.496, 0.5485], ["Si", 0.1635, 0.8332, 0.5488], ["Si", 0.9964, 0.9959, 0.549], ["Si", 0.162, 0.3328, 0.5489], ["Si", 0.3338, 0.667, 0.5491], ["Si", 0.3354, 0.1686, 0.5492], ["Si", 0.498, 0.5001, 0.548], ["Si", 0.6658, 0.8348, 0.5477], ["Si", 0.4975, 0.9993, 0.5487], ["Si", 0.6648, 0.335, 0.5486], ["Si", 0.8332, 0.6638, 0.5484], ["Si", 0.8329, 0.1639, 0.5487], ["C", 0.165, 0.6651, 0.5369], ["C", 0.3318, 0.0005, 0.5363], ["C", 0.1655, 0.1655, 0.5373], ["C", 0.3311, 0.4993, 0.5363], ["C", 0.4984, 0.8334, 0.5355], ["C", 0.4989, 0.3341, 0.5355], ["C", 0.6659, 0.6663, 0.5363], ["C", 0.8332, 0.9993, 0.5353], ["C", 0.6654, 0.1667, 0.5369], ["C", 0.8318, 0.4981, 0.5353], ["C", 0.9976, 0.8317, 0.5355], ["C", 0.9971, 0.3316, 0.5354], ["Si", 0.1663, 0.6663, 0.4986], ["Si", 0.333, 0.0002, 0.4984], ["Si", 0.1664, 0.1663, 0.4988], ["Si", 0.3327, 0.4999, 0.4984], ["Si", 0.4995, 0.8334, 0.4981], ["Si", 0.4998, 0.3334, 0.4981], ["Si", 0.6667, 0.6666, 0.4983], ["Si", 0.8336, 0.0, 0.498], ["Si", 0.6665, 0.1667, 0.4986], ["Si", 0.8331, 0.4996, 0.498], ["Si", 0.9995, 0.8331, 0.4981], ["Si", 0.9993, 0.333, 0.4981], ["C", 0.1667, 0.5, 0.4856], ["C", 0.3333, 0.8333, 0.4856], ["C", 0.1667, 1.0, 0.4856], ["C", 0.3333, 0.3333, 0.4856], ["C", 0.5, 0.6667, 0.4856], ["C", 0.5, 0.1667, 0.4856], ["C", 0.6667, 0.5, 0.4856], ["C", 0.8333, 0.8333, 0.4856], ["C", 0.6667, 1.0, 0.4856], ["C", 0.8333, 0.3333, 0.4856], ["C", 0.0, 0.6667, 0.4856], ["C", 0.0, 0.1667, 0.4856], ["Si", 0.1667, 0.5, 0.4477], ["Si", 0.3333, 0.8333, 0.4477], ["Si", 0.1667, 1.0, 0.4477], ["Si", 0.3333, 0.3333, 0.4477], ["Si", 0.5, 0.6667, 0.4477], ["Si", 0.5, 0.1667, 0.4477], ["Si", 0.6667, 0.5, 0.4477], ["Si", 0.8333, 0.8333, 0.4477], ["Si", 0.6667, 1.0, 0.4477], ["Si", 0.8333, 0.3333, 0.4477], ["Si", 0.0, 0.6667, 0.4477], ["Si", 0.0, 0.1667, 0.4477], ["C", 0.1667, 0.6667, 0.4351], ["C", 0.3333, 0.0, 0.4351], ["C", 0.1667, 0.1667, 0.4351], ["C", 0.3333, 0.5, 0.4351], ["C", 0.5, 0.8333, 0.4351], ["C", 0.5, 0.3333, 0.4351], ["C", 0.6667, 0.6667, 0.4351], ["C", 0.8333, 0.0, 0.4351], ["C", 0.6667, 0.1667, 0.4351], ["C", 0.8333, 0.5, 0.4351], ["C", 0.0, 0.8333, 0.4351], ["C", 0.0, 0.3333, 0.4351], ["Si", 0.1667, 0.6667, 0.3973], ["Si", 0.3333, 0.0, 0.3973], ["Si", 0.1667, 0.1667, 0.3973], ["Si", 0.3333, 0.5, 0.3973], ["Si", 0.5, 0.8333, 0.3973], ["Si", 0.5, 0.3333, 0.3973], ["Si", 0.6667, 0.6667, 0.3973], ["Si", 0.8333, 0.0, 0.3973], ["Si", 0.6667, 0.1667, 0.3973], ["Si", 0.8333, 0.5, 0.3973], ["Si", 0.0, 0.8333, 0.3973], ["Si", 0.0, 0.3333, 0.3973], ["C", 1.0, 0.5, 0.3848], ["C", 0.1667, 0.8333, 0.3848], ["C", 0.0, 0.0, 0.3848], ["C", 0.1667, 0.3333, 0.3848], ["C", 0.3333, 0.6667, 0.3848], ["C", 0.3333, 0.1667, 0.3848], ["C", 0.5, 0.5, 0.3848], ["C", 0.6667, 0.8333, 0.3848], ["C", 0.5, 1.0, 0.3848], ["C", 0.6667, 0.3333, 0.3848], ["C", 0.8333, 0.6667, 0.3848], ["C", 0.8333, 0.1667, 0.3848], ["Si", 1.0, 0.5, 0.3469], ["Si", 0.1667, 0.8333, 0.3469], ["Si", 0.0, 0.0, 0.3469], ["Si", 0.1667, 0.3333, 0.3469], ["Si", 0.3333, 0.6667, 0.3469], ["Si", 0.3333, 0.1667, 0.3469], ["Si", 0.5, 0.5, 0.3469], ["Si", 0.6667, 0.8333, 0.3469], ["Si", 0.5, 1.0, 0.3469], ["Si", 0.6667, 0.3333, 0.3469], ["Si", 0.8333, 0.6667, 0.3469], ["Si", 0.8333, 0.1667, 0.3469], ["C", 0.1667, 0.6667, 0.3343], ["C", 0.3333, 0.0, 0.3343], ["C", 0.1667, 0.1667, 0.3343], ["C", 0.3333, 0.5, 0.3343], ["C", 0.5, 0.8333, 0.3343], ["C", 0.5, 0.3333, 0.3343], ["C", 0.6667, 0.6667, 0.3343], ["C", 0.8333, 0.0, 0.3343], ["C", 0.6667, 0.1667, 0.3343], ["C", 0.8333, 0.5, 0.3343], ["C", 0.0, 0.8333, 0.3343], ["C", 0.0, 0.3333, 0.3343], ["H", 0.1667, 0.6667, 0.3129], ["H", 0.3333, 0.0, 0.3129], ["H", 0.1667, 0.1667, 0.3129], ["H", 0.3333, 0.5, 0.3129], ["H", 0.5, 0.8333, 0.3129], ["H", 0.5, 0.3333, 0.3129], ["H", 0.6667, 0.6667, 0.3129], ["H", 0.8333, 0.0, 0.3129], ["H", 0.6667, 0.1667, 0.3129], ["H", 0.8333, 0.5, 0.3129], ["H", 0.0, 0.8333, 0.3129], ["H", 0.0, 0.3333, 0.3129], ["Si", 0.0045, 0.5092, 0.0007], ["Si", 0.1725, 0.8451, 0.9975], ["Si", 0.0012, 0.0025, 0.0022], ["Si", 0.1721, 0.3414, 0.9992], ["Si", 0.3358, 0.6767, 0.9994], ["Si", 0.33, 0.1699, 0.9987], ["Si", 0.5009, 0.5056, 0.0004], ["Si", 0.669, 0.8397, 0.0007], ["Si", 0.5031, 0.0059, 0.0002], ["Si", 0.6695, 0.3402, 0.0012], ["Si", 0.831, 0.671, 0.001], ["Si", 0.839, 0.1775, 0.9995], ["C", 0.1698, 0.6768, 0.0118], ["C", 0.336, 0.0074, 0.0121], ["C", 0.1675, 0.1721, 0.0127], ["C", 0.3353, 0.508, 0.0123], ["C", 0.5028, 0.8392, 0.0128], ["C", 0.4992, 0.336, 0.0117], ["C", 0.6655, 0.6714, 0.0134], ["C", 0.8353, 0.0078, 0.0124], ["C", 0.6701, 0.1725, 0.0124], ["C", 0.8351, 0.5058, 0.0132], ["C", 0.0027, 0.8355, 0.0127], ["C", 0.0052, 0.3408, 0.0123], ["Si", 0.1673, 0.669, 0.0499], ["Si", 0.3334, 0.0012, 0.05], ["Si", 0.1672, 0.1679, 0.0504], ["Si", 0.3335, 0.5017, 0.0501], ["Si", 0.5002, 0.8338, 0.0504], ["Si", 0.4994, 0.3331, 0.0501], ["Si", 0.666, 0.6673, 0.0507], ["Si", 0.8335, 0.0017, 0.0504], ["Si", 0.6672, 0.1674, 0.0503], ["Si", 0.8337, 0.5011, 0.0507], ["Si", 0.0011, 0.8332, 0.0504], ["Si", 0.0012, 0.3344, 0.0502], ["C", 0.1667, 0.5, 0.0629], ["C", 0.3333, 0.8333, 0.0629], ["C", 0.1667, 1.0, 0.0629], ["C", 0.3333, 0.3333, 0.0629], ["C", 0.5, 0.6667, 0.0629], ["C", 0.5, 0.1667, 0.0629], ["C", 0.6667, 0.5, 0.0629], ["C", 0.8333, 0.8333, 0.0629], ["C", 0.6667, 1.0, 0.0629], ["C", 0.8333, 0.3333, 0.0629], ["C", 0.0, 0.6667, 0.0629], ["C", 0.0, 0.1667, 0.0629], ["Si", 0.1667, 0.5, 0.1008], ["Si", 0.3333, 0.8333, 0.1008], ["Si", 0.1667, 1.0, 0.1008], ["Si", 0.3333, 0.3333, 0.1008], ["Si", 0.5, 0.6667, 0.1008], ["Si", 0.5, 0.1667, 0.1008], ["Si", 0.6667, 0.5, 0.1008], ["Si", 0.8333, 0.8333, 0.1008], ["Si", 0.6667, 1.0, 0.1008], ["Si", 0.8333, 0.3333, 0.1008], ["Si", 0.0, 0.6667, 0.1008], ["Si", 0.0, 0.1667, 0.1008], ["C", 0.1667, 0.6667, 0.1134], ["C", 0.3333, 0.0, 0.1134], ["C", 0.1667, 0.1667, 0.1134], ["C", 0.3333, 0.5, 0.1134], ["C", 0.5, 0.8333, 0.1134], ["C", 0.5, 0.3333, 0.1134], ["C", 0.6667, 0.6667, 0.1134], ["C", 0.8333, 0.0, 0.1134], ["C", 0.6667, 0.1667, 0.1134], ["C", 0.8333, 0.5, 0.1134], ["C", 0.0, 0.8333, 0.1134], ["C", 0.0, 0.3333, 0.1134], ["Si", 0.1667, 0.6667, 0.1512], ["Si", 0.3333, 0.0, 0.1512], ["Si", 0.1667, 0.1667, 0.1512], ["Si", 0.3333, 0.5, 0.1512], ["Si", 0.5, 0.8333, 0.1512], ["Si", 0.5, 0.3333, 0.1512], ["Si", 0.6667, 0.6667, 0.1512], ["Si", 0.8333, 0.0, 0.1512], ["Si", 0.6667, 0.1667, 0.1512], ["Si", 0.8333, 0.5, 0.1512], ["Si", 0.0, 0.8333, 0.1512], ["Si", 0.0, 0.3333, 0.1512], ["C", 1.0, 0.5, 0.1637], ["C", 0.1667, 0.8333, 0.1637], ["C", 0.0, 0.0, 0.1637], ["C", 0.1667, 0.3333, 0.1637], ["C", 0.3333, 0.6667, 0.1637], ["C", 0.3333, 0.1667, 0.1637], ["C", 0.5, 0.5, 0.1637], ["C", 0.6667, 0.8333, 0.1637], ["C", 0.5, 1.0, 0.1637], ["C", 0.6667, 0.3333, 0.1637], ["C", 0.8333, 0.6667, 0.1637], ["C", 0.8333, 0.1667, 0.1637], ["Si", 1.0, 0.5, 0.2016], ["Si", 0.1667, 0.8333, 0.2016], ["Si", 0.0, 0.0, 0.2016], ["Si", 0.1667, 0.3333, 0.2016], ["Si", 0.3333, 0.6667, 0.2016], ["Si", 0.3333, 0.1667, 0.2016], ["Si", 0.5, 0.5, 0.2016], ["Si", 0.6667, 0.8333, 0.2016], ["Si", 0.5, 1.0, 0.2016], ["Si", 0.6667, 0.3333, 0.2016], ["Si", 0.8333, 0.6667, 0.2016], ["Si", 0.8333, 0.1667, 0.2016], ["C", 0.1667, 0.6667, 0.2142], ["C", 0.3333, 0.0, 0.2142], ["C", 0.1667, 0.1667, 0.2142], ["C", 0.3333, 0.5, 0.2142], ["C", 0.5, 0.8333, 0.2142], ["C", 0.5, 0.3333, 0.2142], ["C", 0.6667, 0.6667, 0.2142], ["C", 0.8333, 0.0, 0.2142], ["C", 0.6667, 0.1667, 0.2142], ["C", 0.8333, 0.5, 0.2142], ["C", 0.0, 0.8333, 0.2142], ["C", 0.0, 0.3333, 0.2142], ["H", 0.1667, 0.6667, 0.2356], ["H", 0.3333, 0.0, 0.2356], ["H", 0.1667, 0.1667, 0.2356], ["H", 0.3333, 0.5, 0.2356], ["H", 0.5, 0.8333, 0.2356], ["H", 0.5, 0.3333, 0.2356], ["H", 0.6667, 0.6667, 0.2356], ["H", 0.8333, 0.0, 0.2356], ["H", 0.6667, 0.1667, 0.2356], ["H", 0.8333, 0.5, 0.2356], ["H", 0.0, 0.8333, 0.2356], ["H", 0.0, 0.3333, 0.2356], ["Nb", 0.4868, 0.9741, 0.7924], ["O", 0.8408, 0.6514, 0.5807], ["O", 0.5059, 0.8227, 0.9216], ["O", 0.1527, 0.421, 0.6338], ["O", 0.365, 0.5224, 0.918], ["Nb", 0.4506, 0.8397, 0.6065], ["Ta", 0.806, 0.8132, 0.9439], ["O", 0.1968, 0.8783, 0.9648], ["O", 0.1661, 0.9546, 0.9044], ["O", 0.3392, 0.8225, 0.774], ["O", 0.4985, 0.5338, 0.8713], ["O", 0.4653, 0.6159, 0.7302], ["Ta", 0.6032, 0.9622, 0.8558], ["O", 0.601, 0.0912, 0.8778], ["O", 0.9486, 0.7426, 0.8763], ["O", 0.5335, 0.8913, 0.7341], ["O", 0.0961, 0.3343, 0.747], ["O", 0.8539, 0.1992, 0.7158], ["O", 0.6791, 0.706, 0.916], ["O", 0.891, 0.4649, 0.7303], ["O", 0.5743, 0.3504, 0.8213], ["O", 0.1933, 0.6131, 0.729], ["O", 0.6602, 0.3508, 0.5813], ["O", 0.3381, 0.7031, 0.967], ["O", 0.3328, 0.3513, 0.8091], ["Nb", 0.0097, 0.328, 0.6089], ["O", 0.8197, 0.0379, 0.7607], ["O", 0.9277, 0.5105, 0.9179], ["O", 0.7435, 0.6316, 0.8409], ["O", 0.6315, 0.9209, 0.6266], ["O", 0.2342, 0.9139, 0.8519], ["Nb", 0.0313, 0.703, 0.9075], ["Ta", 0.4846, 0.518, 0.7004], ["Ta", 0.4769, 0.3528, 0.6052], ["O", 0.8614, 0.8554, 0.6249], ["Nb", 0.22, 0.0423, 0.8698], ["O", 0.2971, 0.5499, 0.7759], ["Ta", 0.5088, 0.6744, 0.8966], ["O", 0.1952, 0.3515, 0.9666], ["O", 0.996, 0.5062, 0.9682], ["Nb", 0.453, 0.2923, 0.7899], ["O", 0.4885, 0.9919, 0.5815], ["Nb", 0.6931, 0.3937, 0.7314], ["O", 0.4896, 0.4928, 0.9677], ["O", 0.155, 0.8402, 0.5809], ["Nb", 0.5406, 0.2152, 0.903], ["O", 0.686, 0.3985, 0.8787], ["O", 0.6862, 0.8467, 0.9678], ["Nb", 0.204, 0.3422, 0.7802], ["Nb", 0.228, 0.3442, 0.6624], ["Nb", 0.8675, 0.8321, 0.8529], ["O", 0.4616, 0.7746, 0.8704], ["Nb", 0.38, 0.8565, 0.9409], ["O", 0.6523, 0.4479, 0.6258], ["Ta", 0.0396, 0.8601, 0.6096], ["O", 0.0416, 0.0217, 0.8572], ["O", 0.3921, 0.1007, 0.7924], ["O", 0.8478, 0.2077, 0.9665], ["O", 0.9366, 0.9817, 0.9245], ["Nb", 0.1298, 0.0212, 0.9389], ["O", 0.304, 0.1706, 0.9656], ["Ta", 0.8315, 0.5034, 0.6081], ["O", 0.2187, 0.743, 0.9152], ["Ta", 0.3577, 0.6926, 0.748], ["O", 0.3586, 0.1909, 0.5819], ["Ta", 0.8345, 0.0276, 0.8002], ["O", 0.6365, 0.1325, 0.7713], ["O", 0.9758, 0.476, 0.5813], ["O", 0.805, 0.6724, 0.969], ["O", 0.9819, 0.978, 0.5817], ["O", 0.3581, 0.3374, 0.6326], ["O", 0.7146, 0.2437, 0.9194], ["O", 0.3475, 0.6777, 0.5816], ["O", 0.4766, 0.9653, 0.83], ["O", 0.6662, 0.8446, 0.5801], ["O", 0.8676, 0.3668, 0.6249], ["O", 0.1167, 0.4101, 0.688], ["O", 0.5024, 0.9971, 0.9677], ["O", 0.9768, 0.7822, 0.9342], ["O", 0.4929, 0.4951, 0.5813], ["O", 0.7268, 0.8611, 0.8683], ["O", 0.9683, 0.6686, 0.626], ["O", 0.6549, 0.4972, 0.7053], ["Nb", 0.8358, 0.3574, 0.947], ["O", 0.9374, 0.1484, 0.6257], ["O", 0.9952, 0.9833, 0.9697], ["Ta", 0.6941, 0.0739, 0.7396], ["O", 0.3269, 0.8206, 0.6299], ["O", 0.689, 0.3522, 0.968], ["O", 0.1105, 0.1653, 0.6649], ["O", 0.3086, 0.2754, 0.7617], ["Nb", 0.6, 0.4512, 0.8539], ["Ta", 0.3484, 0.3729, 0.9415], ["O", 0.1464, 0.3375, 0.5812], ["O", 0.3306, 0.3369, 0.6977], ["O", 0.4904, 0.3339, 0.9233], ["Nb", 0.0228, 0.3882, 0.7192], ["O", 0.6167, 0.2048, 0.7229], ["O", 0.4108, 0.2148, 0.8716], ["O", 0.2001, 0.2005, 0.9224], ["O", 0.0234, 0.2037, 0.797], ["O", 0.6195, 0.9036, 0.7945], ["O", 0.8733, 0.8901, 0.8146], ["Nb", 0.8055, 0.9716, 0.6087], ["O", 0.4227, 0.0424, 0.9206], ["O", 0.4523, 0.5792, 0.6696], ["O", 0.174, 0.9904, 0.6291], ["O", 0.7741, 0.0756, 0.8326], ["O", 0.6095, 0.4024, 0.7642], ["O", 0.8427, 0.155, 0.5812]]}, "structure_after_r2scan": {"lattice_angstrom": [[9.228, 5.328, 0.0], [-9.228, 5.328, 0.0], [0.0, 0.0, 49.962]], "sites_fractional": [["Si", 0.9966, 0.4969, 0.5482], ["Si", 0.1635, 0.8318, 0.5484], ["Si", 0.9976, 0.9952, 0.5486], ["Si", 0.164, 0.3342, 0.5482], ["Si", 0.3358, 0.668, 0.549], ["Si", 0.3352, 0.1664, 0.5482], ["Si", 0.4969, 0.4986, 0.548], ["Si", 0.6671, 0.8351, 0.5482], ["Si", 0.4981, 0.9993, 0.5484], ["Si", 0.6647, 0.3342, 0.5482], ["Si", 0.833, 0.663, 0.5486], ["Si", 0.8353, 0.1643, 0.549], ["C", 0.1661, 0.6649, 0.5369], ["C", 0.3319, 0.9988, 0.536], ["C", 0.1658, 0.1655, 0.5371], ["C", 0.3323, 0.5001, 0.536], ["C", 0.5003, 0.834, 0.5356], ["C", 0.499, 0.3335, 0.5352], ["C", 0.6657, 0.6658, 0.5369], ["C", 0.834, 0.9992, 0.5356], ["C", 0.6671, 0.1667, 0.5372], ["C", 0.8321, 0.498, 0.5354], ["C", 0.9976, 0.8307, 0.5355], ["C", 0.9977, 0.3319, 0.5355], ["Si", 0.1666, 0.6662, 0.4986], ["Si", 0.3329, 0.9997, 0.4982], ["Si", 0.1664, 0.1662, 0.4986], ["Si", 0.3331, 0.5002, 0.4982], ["Si", 0.5, 0.8335, 0.4981], ["Si", 0.4998, 0.3334, 0.4979], ["Si", 0.6666, 0.6665, 0.4985], ["Si", 0.8335, 1.0, 0.4981], ["Si", 0.6671, 0.1667, 0.4986], ["Si", 0.8331, 0.4996, 0.498], ["Si", 0.9993, 0.8327, 0.4981], ["Si", 0.9992, 0.3329, 0.4981], ["C", 0.1667, 0.5, 0.4856], ["C", 0.3333, 0.8333, 0.4856], ["C", 0.1667, 1.0, 0.4856], ["C", 0.3333, 0.3333, 0.4856], ["C", 0.5, 0.6667, 0.4856], ["C", 0.5, 0.1667, 0.4856], ["C", 0.6667, 0.5, 0.4856], ["C", 0.8333, 0.8333, 0.4856], ["C", 0.6667, 1.0, 0.4856], ["C", 0.8333, 0.3333, 0.4856], ["C", 0.0, 0.6667, 0.4856], ["C", 0.0, 0.1667, 0.4856], ["Si", 0.1667, 0.5, 0.4477], ["Si", 0.3333, 0.8333, 0.4477], ["Si", 0.1667, 1.0, 0.4477], ["Si", 0.3333, 0.3333, 0.4477], ["Si", 0.5, 0.6667, 0.4477], ["Si", 0.5, 0.1667, 0.4477], ["Si", 0.6667, 0.5, 0.4477], ["Si", 0.8333, 0.8333, 0.4477], ["Si", 0.6667, 1.0, 0.4477], ["Si", 0.8333, 0.3333, 0.4477], ["Si", 0.0, 0.6667, 0.4477], ["Si", 0.0, 0.1667, 0.4477], ["C", 0.1667, 0.6667, 0.4351], ["C", 0.3333, 0.0, 0.4351], ["C", 0.1667, 0.1667, 0.4351], ["C", 0.3333, 0.5, 0.4351], ["C", 0.5, 0.8333, 0.4351], ["C", 0.5, 0.3333, 0.4351], ["C", 0.6667, 0.6667, 0.4351], ["C", 0.8333, 0.0, 0.4351], ["C", 0.6667, 0.1667, 0.4351], ["C", 0.8333, 0.5, 0.4351], ["C", 0.0, 0.8333, 0.4351], ["C", 0.0, 0.3333, 0.4351], ["Si", 0.1667, 0.6667, 0.3973], ["Si", 0.3333, 0.0, 0.3973], ["Si", 0.1667, 0.1667, 0.3973], ["Si", 0.3333, 0.5, 0.3973], ["Si", 0.5, 0.8333, 0.3973], ["Si", 0.5, 0.3333, 0.3973], ["Si", 0.6667, 0.6667, 0.3973], ["Si", 0.8333, 0.0, 0.3973], ["Si", 0.6667, 0.1667, 0.3973], ["Si", 0.8333, 0.5, 0.3973], ["Si", 0.0, 0.8333, 0.3973], ["Si", 0.0, 0.3333, 0.3973], ["C", 1.0, 0.5, 0.3848], ["C", 0.1667, 0.8333, 0.3848], ["C", 0.0, 0.0, 0.3848], ["C", 0.1667, 0.3333, 0.3848], ["C", 0.3333, 0.6667, 0.3848], ["C", 0.3333, 0.1667, 0.3848], ["C", 0.5, 0.5, 0.3848], ["C", 0.6667, 0.8333, 0.3848], ["C", 0.5, 1.0, 0.3848], ["C", 0.6667, 0.3333, 0.3848], ["C", 0.8333, 0.6667, 0.3848], ["C", 0.8333, 0.1667, 0.3848], ["Si", 1.0, 0.5, 0.3469], ["Si", 0.1667, 0.8333, 0.3469], ["Si", 0.0, 0.0, 0.3469], ["Si", 0.1667, 0.3333, 0.3469], ["Si", 0.3333, 0.6667, 0.3469], ["Si", 0.3333, 0.1667, 0.3469], ["Si", 0.5, 0.5, 0.3469], ["Si", 0.6667, 0.8333, 0.3469], ["Si", 0.5, 1.0, 0.3469], ["Si", 0.6667, 0.3333, 0.3469], ["Si", 0.8333, 0.6667, 0.3469], ["Si", 0.8333, 0.1667, 0.3469], ["C", 0.1667, 0.6667, 0.3343], ["C", 0.3333, 0.0, 0.3343], ["C", 0.1667, 0.1667, 0.3343], ["C", 0.3333, 0.5, 0.3343], ["C", 0.5, 0.8333, 0.3343], ["C", 0.5, 0.3333, 0.3343], ["C", 0.6667, 0.6667, 0.3343], ["C", 0.8333, 0.0, 0.3343], ["C", 0.6667, 0.1667, 0.3343], ["C", 0.8333, 0.5, 0.3343], ["C", 0.0, 0.8333, 0.3343], ["C", 0.0, 0.3333, 0.3343], ["H", 0.1667, 0.6667, 0.3129], ["H", 0.3333, 0.0, 0.3129], ["H", 0.1667, 0.1667, 0.3129], ["H", 0.3333, 0.5, 0.3129], ["H", 0.5, 0.8333, 0.3129], ["H", 0.5, 0.3333, 0.3129], ["H", 0.6667, 0.6667, 0.3129], ["H", 0.8333, 0.0, 0.3129], ["H", 0.6667, 0.1667, 0.3129], ["H", 0.8333, 0.5, 0.3129], ["H", 0.0, 0.8333, 0.3129], ["H", 0.0, 0.3333, 0.3129], ["Si", 0.0012, 0.502, 0.0005], ["Si", 0.1692, 0.8395, 0.9982], ["Si", 0.9996, 0.9974, 0.002], ["Si", 0.1706, 0.3347, 0.9992], ["Si", 0.3338, 0.6696, 0.9996], ["Si", 0.3306, 0.1644, 0.9995], ["Si", 0.4997, 0.4991, 0.0003], ["Si", 0.6675, 0.8332, 0.0004], ["Si", 0.5004, 0.9982, 0.9995], ["Si", 0.6685, 0.3346, 0.0009], ["Si", 0.8294, 0.6649, 0.0018], ["Si", 0.8369, 0.1705, 0.9999], ["C", 0.1673, 0.6706, 0.0115], ["C", 0.3352, 0.0015, 0.0121], ["C", 0.1663, 0.1666, 0.0127], ["C", 0.3341, 0.5023, 0.0121], ["C", 0.5015, 0.8335, 0.0125], ["C", 0.4994, 0.3315, 0.012], ["C", 0.6636, 0.666, 0.0135], ["C", 0.8338, 0.002, 0.0123], ["C", 0.6674, 0.1662, 0.012], ["C", 0.8337, 0.5003, 0.0133], ["C", 0.0006, 0.8312, 0.013], ["C", 0.0041, 0.3354, 0.0122], ["Si", 0.1666, 0.6678, 0.0499], ["Si", 0.3335, 0.0001, 0.05], ["Si", 0.1666, 0.1668, 0.0504], ["Si", 0.3334, 0.5007, 0.0501], ["Si", 0.5002, 0.833, 0.0503], ["Si", 0.4997, 0.3325, 0.0502], ["Si", 0.6652, 0.6663, 0.0508], ["Si", 0.8331, 0.0006, 0.0504], ["Si", 0.6665, 0.1662, 0.0502], ["Si", 0.8335, 0.5, 0.0507], ["Si", 0.0008, 0.8326, 0.0506], ["Si", 0.0011, 0.3335, 0.0502], ["C", 0.1667, 0.5, 0.0629], ["C", 0.3333, 0.8333, 0.0629], ["C", 0.1667, 1.0, 0.0629], ["C", 0.3333, 0.3333, 0.0629], ["C", 0.5, 0.6667, 0.0629], ["C", 0.5, 0.1667, 0.0629], ["C", 0.6667, 0.5, 0.0629], ["C", 0.8333, 0.8333, 0.0629], ["C", 0.6667, 1.0, 0.0629], ["C", 0.8333, 0.3333, 0.0629], ["C", 0.0, 0.6667, 0.0629], ["C", 0.0, 0.1667, 0.0629], ["Si", 0.1667, 0.5, 0.1008], ["Si", 0.3333, 0.8333, 0.1008], ["Si", 0.1667, 1.0, 0.1008], ["Si", 0.3333, 0.3333, 0.1008], ["Si", 0.5, 0.6667, 0.1008], ["Si", 0.5, 0.1667, 0.1008], ["Si", 0.6667, 0.5, 0.1008], ["Si", 0.8333, 0.8333, 0.1008], ["Si", 0.6667, 1.0, 0.1008], ["Si", 0.8333, 0.3333, 0.1008], ["Si", 0.0, 0.6667, 0.1008], ["Si", 0.0, 0.1667, 0.1008], ["C", 0.1667, 0.6667, 0.1134], ["C", 0.3333, 0.0, 0.1134], ["C", 0.1667, 0.1667, 0.1134], ["C", 0.3333, 0.5, 0.1134], ["C", 0.5, 0.8333, 0.1134], ["C", 0.5, 0.3333, 0.1134], ["C", 0.6667, 0.6667, 0.1134], ["C", 0.8333, 0.0, 0.1134], ["C", 0.6667, 0.1667, 0.1134], ["C", 0.8333, 0.5, 0.1134], ["C", 0.0, 0.8333, 0.1134], ["C", 0.0, 0.3333, 0.1134], ["Si", 0.1667, 0.6667, 0.1512], ["Si", 0.3333, 0.0, 0.1512], ["Si", 0.1667, 0.1667, 0.1512], ["Si", 0.3333, 0.5, 0.1512], ["Si", 0.5, 0.8333, 0.1512], ["Si", 0.5, 0.3333, 0.1512], ["Si", 0.6667, 0.6667, 0.1512], ["Si", 0.8333, 0.0, 0.1512], ["Si", 0.6667, 0.1667, 0.1512], ["Si", 0.8333, 0.5, 0.1512], ["Si", 0.0, 0.8333, 0.1512], ["Si", 0.0, 0.3333, 0.1512], ["C", 1.0, 0.5, 0.1637], ["C", 0.1667, 0.8333, 0.1637], ["C", 0.0, 0.0, 0.1637], ["C", 0.1667, 0.3333, 0.1637], ["C", 0.3333, 0.6667, 0.1637], ["C", 0.3333, 0.1667, 0.1637], ["C", 0.5, 0.5, 0.1637], ["C", 0.6667, 0.8333, 0.1637], ["C", 0.5, 1.0, 0.1637], ["C", 0.6667, 0.3333, 0.1637], ["C", 0.8333, 0.6667, 0.1637], ["C", 0.8333, 0.1667, 0.1637], ["Si", 1.0, 0.5, 0.2016], ["Si", 0.1667, 0.8333, 0.2016], ["Si", 0.0, 0.0, 0.2016], ["Si", 0.1667, 0.3333, 0.2016], ["Si", 0.3333, 0.6667, 0.2016], ["Si", 0.3333, 0.1667, 0.2016], ["Si", 0.5, 0.5, 0.2016], ["Si", 0.6667, 0.8333, 0.2016], ["Si", 0.5, 1.0, 0.2016], ["Si", 0.6667, 0.3333, 0.2016], ["Si", 0.8333, 0.6667, 0.2016], ["Si", 0.8333, 0.1667, 0.2016], ["C", 0.1667, 0.6667, 0.2142], ["C", 0.3333, 0.0, 0.2142], ["C", 0.1667, 0.1667, 0.2142], ["C", 0.3333, 0.5, 0.2142], ["C", 0.5, 0.8333, 0.2142], ["C", 0.5, 0.3333, 0.2142], ["C", 0.6667, 0.6667, 0.2142], ["C", 0.8333, 0.0, 0.2142], ["C", 0.6667, 0.1667, 0.2142], ["C", 0.8333, 0.5, 0.2142], ["C", 0.0, 0.8333, 0.2142], ["C", 0.0, 0.3333, 0.2142], ["H", 0.1667, 0.6667, 0.2356], ["H", 0.3333, 0.0, 0.2356], ["H", 0.1667, 0.1667, 0.2356], ["H", 0.3333, 0.5, 0.2356], ["H", 0.5, 0.8333, 0.2356], ["H", 0.5, 0.3333, 0.2356], ["H", 0.6667, 0.6667, 0.2356], ["H", 0.8333, 0.0, 0.2356], ["H", 0.6667, 0.1667, 0.2356], ["H", 0.8333, 0.5, 0.2356], ["H", 0.0, 0.8333, 0.2356], ["H", 0.0, 0.3333, 0.2356], ["Nb", 0.4547, 0.8745, 0.791], ["O", 0.8388, 0.6497, 0.5812], ["O", 0.5061, 0.7945, 0.9206], ["O", 0.1526, 0.432, 0.6329], ["O", 0.3547, 0.4874, 0.9176], ["Nb", 0.467, 0.8459, 0.6055], ["Ta", 0.7956, 0.7883, 0.9437], ["O", 0.1845, 0.8704, 0.9652], ["O", 0.1492, 0.9233, 0.9048], ["O", 0.2957, 0.7198, 0.7753], ["O", 0.4937, 0.4913, 0.8716], ["O", 0.4356, 0.5305, 0.7326], ["Ta", 0.5831, 0.9104, 0.8543], ["O", 0.5888, 0.0471, 0.8755], ["O", 0.9315, 0.7013, 0.8763], ["O", 0.4795, 0.7989, 0.734], ["O", 0.0772, 0.233, 0.7393], ["O", 0.8124, 0.1005, 0.7145], ["O", 0.6688, 0.6697, 0.9166], ["O", 0.8524, 0.3645, 0.7283], ["O", 0.5307, 0.2968, 0.8198], ["O", 0.1575, 0.5134, 0.7263], ["O", 0.6574, 0.3489, 0.581], ["O", 0.3349, 0.6872, 0.9669], ["O", 0.2655, 0.2238, 0.8053], ["Nb", 0.0222, 0.3463, 0.6074], ["O", 0.7731, 0.9121, 0.7563], ["O", 0.9246, 0.4808, 0.9167], ["O", 0.7316, 0.579, 0.8396], ["O", 0.6517, 0.9458, 0.6261], ["O", 0.2336, 0.8605, 0.8577], ["Nb", 0.0253, 0.6751, 0.9075], ["Ta", 0.4817, 0.4782, 0.6988], ["Ta", 0.4666, 0.3404, 0.6043], ["O", 0.8646, 0.8597, 0.6249], ["Nb", 0.2093, 0.9972, 0.8695], ["O", 0.245, 0.447, 0.7749], ["Ta", 0.5003, 0.6323, 0.8963], ["O", 0.1942, 0.3374, 0.9665], ["O", 0.9871, 0.4908, 0.9679], ["Nb", 0.4194, 0.2067, 0.7874], ["O", 0.4907, 0.9946, 0.5813], ["Nb", 0.6558, 0.2989, 0.7313], ["O", 0.4879, 0.4779, 0.9675], ["O", 0.1523, 0.8338, 0.5806], ["Nb", 0.5348, 0.1847, 0.9024], ["O", 0.6746, 0.3479, 0.8756], ["O", 0.6827, 0.8332, 0.9674], ["Nb", 0.1648, 0.2458, 0.7747], ["Nb", 0.1575, 0.2507, 0.6551], ["Nb", 0.8518, 0.7816, 0.8511], ["O", 0.4448, 0.7249, 0.8704], ["Nb", 0.3848, 0.8336, 0.9397], ["O", 0.6395, 0.4362, 0.626], ["Ta", 0.0356, 0.8505, 0.6089], ["O", 0.0332, 0.9641, 0.8528], ["O", 0.3827, 0.0218, 0.7883], ["O", 0.8445, 0.1922, 0.9667], ["O", 0.9284, 0.9499, 0.9239], ["Nb", 0.1239, 0.993, 0.9399], ["O", 0.3101, 0.1618, 0.9663], ["Ta", 0.8208, 0.4939, 0.6082], ["O", 0.2125, 0.7182, 0.9175], ["Ta", 0.3153, 0.5975, 0.7471], ["O", 0.3567, 0.1811, 0.5809], ["Ta", 0.7912, 0.9448, 0.7953], ["O", 0.6339, 0.0333, 0.7727], ["O", 0.9774, 0.4801, 0.5813], ["O", 0.8027, 0.66, 0.9699], ["O", 0.9842, 0.9763, 0.5816], ["O", 0.3251, 0.2999, 0.6293], ["O", 0.7047, 0.215, 0.92], ["O", 0.3538, 0.6812, 0.5816], ["O", 0.4443, 0.8874, 0.8281], ["O", 0.671, 0.85, 0.5809], ["O", 0.8599, 0.3571, 0.6238], ["O", 0.037, 0.3069, 0.6814], ["O", 0.4961, 0.9809, 0.9669], ["O", 0.9627, 0.7461, 0.9339], ["O", 0.4861, 0.4872, 0.5815], ["O", 0.7132, 0.8144, 0.8669], ["O", 0.9603, 0.6596, 0.626], ["O", 0.6005, 0.3887, 0.7058], ["Nb", 0.8313, 0.3383, 0.947], ["O", 0.9817, 0.1628, 0.6258], ["O", 0.9926, 0.975, 0.9693], ["Ta", 0.6562, 0.9718, 0.7377], ["O", 0.347, 0.8248, 0.6298], ["O", 0.6871, 0.341, 0.9676], ["O", 0.084, 0.0838, 0.669], ["O", 0.3021, 0.208, 0.7573], ["Nb", 0.5827, 0.4016, 0.8521], ["Ta", 0.3448, 0.3442, 0.9429], ["O", 0.1541, 0.3458, 0.5805], ["O", 0.3105, 0.3521, 0.6824], ["O", 0.4854, 0.3035, 0.9225], ["Nb", 0.9823, 0.2908, 0.7154], ["O", 0.5751, 0.1057, 0.7259], ["O", 0.3962, 0.1739, 0.8712], ["O", 0.1944, 0.1724, 0.9236], ["O", 0.9743, 0.1194, 0.7898], ["O", 0.573, 0.7915, 0.794], ["O", 0.8482, 0.8274, 0.8127], ["Nb", 0.8202, 0.9837, 0.6085], ["O", 0.4114, 0.0102, 0.919], ["O", 0.5681, 0.6317, 0.6792], ["O", 0.1726, 0.9806, 0.6282], ["O", 0.736, 0.0057, 0.8274], ["O", 0.5931, 0.3192, 0.7653], ["O", 0.8518, 0.1584, 0.5819]]}, "definitions": "The barrier for holes is the channel's valence edge less the insulator's, and that for electrons is the insulator's conduction edge less the channel's. By our own rule, the glass's valence edge passes over one filled level for every 20 anions, which in oxides usually puts it 0.2 to 0.7 eV under the highest, and with nitrogen can put it further. Its conduction edge passes over up to as many empty levels that are spread over fewer than ten atoms.", "run_times": ["r²SCAN and HSE06 on the channel's crystal (8 atoms): 8 s on 16 vCPUs (Intel Xeon).", "melt, quench and vibrations of the glass with PET-MAD, 6 runs (98 atoms): 1,903 to 2,252 s each on 4 vCPUs (AMD EPYC).", "r²SCAN relaxation of the glass in the DFT code, 6 runs (98 atoms): 242 to 1,054 s each on 16 vCPUs (AMD EPYC, Intel Xeon).", "levels of the glass in the DFT code, once with HSE06 and twice with dielectric-dependent PBE0, 6 runs (98 atoms): 221 to 472 s each on 16 vCPUs (AMD EPYC, Intel Xeon).", "melt and quench of the insulator on the channel with PET-MAD, 10 runs (278 atoms): 1,050 to 1,854 s each on 16 vCPUs (AMD EPYC).", "r²SCAN relaxation of the stack in the DFT code, 10 runs (374 atoms): 316 to 872 s each on 16 vCPUs (Intel Xeon)."]}